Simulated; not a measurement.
{"formula": "Ru2Si", "space_group": "C2/m", "property": "electric field gradients and quadrupole couplings", "method": {"name": "r²SCAN", "program": "dft", "known_error": "In our tests on 74 crystals, 83 quadrupole couplings of various elements lay typically 10% from the measured ones, and within 25% four times in five, though small ones can be far off."}, "notes": ["The gradients are for atoms at rest. Vzz is the tensor's principal value of largest size. A coupling is the size of eQVzz/h, for the isotope's tabulated quadrupole moment Q (Stone, IAEA, INDC(NDS)-0833, 2021). A site's number counts its element's sites in the structure's order."], "caution": "Some of these results are doubtful; see the notes after them.", "structure": {"cell": {"a": 10.109, "b": 2.833, "c": 5.633, "beta": 105.68}, "sites": [["Ru", "4i", 0.0279, 0, 0.2722], ["Ru", "4i", 0.3087, 0, 0.3524], ["Si", "4i", 0.3549, 0, 0.9563]], "relaxed_in": "r²SCAN", "starting_structure": "a calculated one from the Alexandria database"}, "values": {"sites": {"Ru1": {"Vzz_1e21_V_per_m2": -1.53, "asymmetry": 0.19, "Vzz_axis": "at 36° to its shortest bond (to Si)", "isotope": "101Ru", "quadrupole_coupling_size_MHz": 17.1, "highest_NQR_line_MHz": 5.08}, "Ru2": {"Vzz_1e21_V_per_m2": -5.43, "asymmetry": 0.08, "Vzz_axis": "towards a neighbouring Si", "isotope": "101Ru", "quadrupole_coupling_size_MHz": 60.4, "highest_NQR_line_MHz": 18.1}, "Si": {"Vzz_1e21_V_per_m2": -3.92, "asymmetry": 0.19}}}, "ground_state": {"method": "r²SCAN", "program": "dft", "energy_above_hull_meV_per_atom": 61, "magnetic_order": "none"}, "notes_on_the_results": {"notes": ["By Löwdin's projections, Ru1's d orbitals hold 7.37 electrons, and dxy + dx²−y² − (dxz + dyz)/2 − dz² is 0.00, with z along the axis of Vzz; Ru2's d orbitals hold 7.32 electrons, and dxy + dx²−y² − (dxz + dyz)/2 − dz² is −0.14, with z along the axis of Vzz. These counts move charge from anions to cations, so they compare only between sites with like neighbours, and to about 0.03 electron. A positive imbalance makes Vzz more positive, but uneven p orbitals, which aren't counted, often outweigh it.", "At Si, a coarser mesh of k-points may change the gradient by up to a quarter, or by 0.04 × 10²¹ V/m² where it is small.", "The remaining notes are on the crystal's structure and ground state.", "Another structure of this formula, one from the Materials Project in space group Pnma, lies 22 meV per atom below the crystal."]}, "run_times": {"this_property": ["r²SCAN single point with electric field gradients, 2 runs (6 atoms): 16 s (2,940 k-points) and 21 s (6,144 k-points) on 16 vCPUs (AMD EPYC).", "r²SCAN single point (6 atoms, 1,120 k-points): 22 s on 4 vCPUs (AMD EPYC).", "Together these used 11 vCPU-minutes."]}}